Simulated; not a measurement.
{"formula": "Ag2PbMgCl6", "space_group": "R3", "property": "refractive index and optical absorption", "method": {"name": "r²SCAN+rVV10 by independent particles, moved to HSE06's gap, without excitons, local fields, phonons or spin–orbit coupling", "program": "dft", "known_error": "In our tests on 54 crystals with direct gaps over 1.2 eV, it missed the refractive index measured below the gap by 3% on average, while Abbe numbers were about a quarter too high, and absorption near the edge was often only half the measured."}, "notes": ["If p, d or f levels of Pb form a band edge, spin–orbit coupling mixes them, which can brighten a weak or forbidden transition, though not one that parity forbids, and can shrink the spread between polarisations.", "The onsets share the error of HSE06's gap. In our tests on ten halides of Tl or Pb, HSE06 without spin–orbit coupling missed the measured gap by 0.3 eV on average, either way.", "In our tests on five halides of Tl or Pb, HSE06's gap with the coupling was 0.4 to 1.0 eV narrower than the measured one.", "The remaining notes are on the crystal's structure and ground state.", "r²SCAN+rVV10 puts Cu's and Ag's filled d levels too high, so such a compound's gap is typically 1 to 2 eV too narrow, and can close.", "With spin–orbit coupling a gap in r²SCAN+rVV10 is usually too narrow, so it needn't be nearer the real one than the gap without."], "caution": "Some of these results are doubtful; see the notes after them.", "values": {"refractive_index_at_long_wavelengths": 1.92, "electronic_permittivity": 3.7, "refractive_index_at_589_nm": 1.97, "refractive_index_at_589_nm_by_polarisation": {"across c": 1.98, "along c": 1.95}, "birefringence_at_long_wavelengths": 0.026, "birefringence_at_589_nm": 0.029, "abbe_number": 29, "onset_of_direct_absorption_at_1_per_μm_eV": 4.62, "onset_above_band_gap_eV": 0.21, "onset_of_direct_absorption_at_10_per_μm_eV": 5.1, "direct_absorption_at_589_nm_per_μm": 0, "efficiency_of_an_ideal_solar_cell_0.5_μm_thick_by_direct_absorption_percent": 0.0}, "structure": {"cell": {"a": 6.81, "c": 18.288}, "sites": [["Ag", "3a", 0, 0, 0], ["Ag", "3a", 0, 0, 0.4833], ["Pb", "3a", 0, 0, 0.1943], ["Mg", "3a", 0, 0, 0.6866], ["Cl", "9b", 0.013, 0.7155, 0.6011], ["Cl", "9b", 0.0162, 0.3636, 0.4261]], "relaxed_in": "r²SCAN+rVV10", "starting_structure": "a calculated one from the Alexandria database"}, "ground_state": {"method": "r²SCAN+rVV10", "program": "dft", "energy_above_hull_meV_per_atom": 50, "magnetic_order": "none"}, "notes_on_the_results": {"notes": ["Every transition is moved up by 1.02 eV, which makes the least direct gap 4.53 eV, as in HSE06. The band gap in HSE06 is 4.41 eV, and without phonons nothing is absorbed between the two.", "The transition across r²SCAN+rVV10's least direct gap, at Γ, is weak: its Kane energy 2|p|²/m is 0.21 eV, as a mean over polarisations (0.31 across c and 0.00 along c). That is summed over the 2 transitions within about 0.03 eV of the lowest. The first transition at that point whose mean Kane energy is 1 eV or more lies 2.02 eV higher.", "Some polarisation reaches 1 per μm at 4.57 eV, and at 4.92 eV all of them do, a spread of 0.36 eV. By axis, it is first reached at 4.57 eV across c and 4.92 eV along c.", "Up to 12 eV, the mean ε₂, smoothed by 0.1 eV, has peaks of 3.1 at 6.3 eV, 4.4 at 7.5 eV and 4.1 at 8.9 eV.", "Spin–orbit coupling, which is left out, narrows the least direct gap by 0.58 eV, and may move the onsets by as much."]}, "run_times": {"this_property": ["HSE06 single point with band energies (10 atoms, 25 k-points, bands at 4 k-points): 10 s on 16 vCPUs (AMD EPYC).", "r²SCAN+rVV10 single point with independent-particle optics (10 atoms, 4×4×4 k-mesh, 98 bands, k·p interpolation between the k-points): 45 s on 4 vCPUs (Intel Xeon).", "r²SCAN+rVV10 single point with independent-particle optics (10 atoms, 4×4×4 k-mesh, 1 k-point for the optics, 24 empty bands): 33 s on 4 vCPUs (Intel Xeon).", "Together these used 7.9 vCPU-minutes."]}}